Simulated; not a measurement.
{"material": "MoSi₂N₄ on MoSTe", "family": "stacked monolayers of unlike semiconductors", "design": {"first": "MoSTe", "second": "MoSi2N4"}, "what": "The band offsets of one monolayer on another. The barrier for an electron is the second sheet's conduction edge less the first's, and for a hole the first's valence edge less the second's. Where a sheet's two faces are of different elements, the one named last faces the other sheet. A polar sheet's free structure may be given either way up. No sheet's stability was tested. Structures are Cartesian, in Å.", "method": "Each free sheet is relaxed in r²SCAN+rVV10 within its structure type, after a rough relaxation in PBEsol. Its band edges against the vacuum are HSE06's, with r²SCAN's shift by spin–orbit coupling. A slightly strained common cell, relaxed in r²SCAN+rVV10, adds the dipole that joining makes. It stands for a twisted or incommensurate stack, on which the spacing and binding depend. The sheets' mixing of states and screening of each other are left out, as are excitons, and an alloy is one ordered cell. All is in VASP, without spin polarisation.", "check_against_measurements": {"summary": "No barrier for electrons was scored against a measurement in this family. Five between dichalcogenides of Mo, W or Pt were missed by 0.07 eV on average (Baranowski 2017, Li 2021, Catanzaro 2023, Zhao 2024, Zhang 2025). The one that was found for another sheet, from MoS₂ into BN, is converted from two measurements for holes that disagree (Xing 2020, Huberich 2026), and the calculation is 1.3 eV under their mean. The barrier for holes failed its check, mostly through doubtful measurements that it missed by up to 2.8 eV, as from WSe₂ into SnS₂ (Zribi 2019). It was 0.4 to 0.5 eV too small into BN from three dichalcogenides (Ulstrup 2019, Sushko 2020, Magorrian 2022), and 0.4 too large from MoSe₂ into PbI₂ (Xiao 2020). From WS₂ into GaS it is 0.97 eV, against 0.58 for stoichiometric GaS and 0.92 for a sulphur-poor film (Lu 2021). The least change below is a guess from those misses. No binding energy was checked.", "properties": {"barrier for electrons": {"bar": "unchecked", "least_change_taken_as_resolved": "0.6 eV"}}, "failed": {"barrier for holes": "an error in a change of 1.12 eV, against a bar of 0.35 and 1.07 for predicting no change, mostly through three doubtful measurements among nine"}}, "caution": "Some of these results are doubtful; see the notes after them.", "first": {"name": "MoSTe", "formula": "MoTeS", "structure_type": "trigonal prisms, like MoS₂", "edges_against_the_facing_vacuum_eV": {"r2SCAN": {"valence": -4.525, "conduction": -3.407}, "HSE06": {"valence": -4.752, "conduction": -3.243}, "HSE06_with_spin_orbit_shift": {"valence": -4.738, "conduction": -3.248}}, "edges_in_this_cell's_zone": ["0.06 Å⁻¹ from Γ", "K"], "gap_eV": 1.49, "least_direct_gap_eV": 1.747, "vacuum_rise_from_far_to_facing_side_eV": -1.564, "before_relaxing": {"symbols": ["S", "Mo", "Te"], "cell": [[3.1571, 0.0, 0.0], [-1.57855, 2.734129, 0.0], [0.0, 0.0, 17.622371]], "positions": [[-0.0, 1.822753, 7.0], [0.0, 0.0, 8.576602], [-0.0, 1.822753, 10.622371]]}, "relaxed": {"symbols": ["S", "Mo", "Te"], "cell": [[3.353592, 0.0, 0.0], [-1.676796, 2.904296, 0.0], [0.0, 0.0, 17.358721]], "positions": [[-0.0, 1.936197, 7.0], [-0.0, 0.0, 8.468787], [-0.0, 1.936197, 10.358721]]}}, "second": {"name": "MoSi2N4", "formula": "MoSi2N4", "structure_type": "seven planes, like MoSi₂N₄", "edges_against_the_facing_vacuum_eV": {"r2SCAN": {"valence": -5.444, "conduction": -3.516}, "HSE06": {"valence": -5.892, "conduction": -3.493}, "HSE06_with_spin_orbit_shift": {"valence": -5.893, "conduction": -3.497}}, "edges_in_this_cell's_zone": ["Γ", "K"], "gap_eV": 2.396, "least_direct_gap_eV": 2.538, "vacuum_rise_from_far_to_facing_side_eV": -0.0, "before_relaxing": {"symbols": ["N", "Si", "N", "Mo", "N", "Si", "N"], "cell": [[2.9484, 0.0, 0.0], [-1.4742, 2.553389, 0.0], [0.0, 0.0, 21.283563]], "positions": [[1.4742, 0.85113, 7.0], [0.0, 1.70226, 7.643982], [0.0, 1.70226, 9.463982], [0.0, 0.0, 10.641782], [0.0, 1.70226, 11.819581], [0.0, 1.70226, 13.639581], [1.4742, 0.85113, 14.283563]]}, "relaxed": {"symbols": ["N", "Si", "N", "Mo", "N", "Si", "N"], "cell": [[2.891217, 0.0, 0.0], [-1.445609, 2.503867, 0.0], [0.0, 0.0, 20.957404]], "positions": [[1.445609, 0.834622, 7.0], [0.0, 1.669245, 7.495911], [0.0, 1.669245, 9.231317], [0.0, -0.0, 10.478702], [0.0, 1.669245, 11.726088], [0.0, 1.669245, 13.461494], [1.445609, 0.834622, 13.957404]]}}, "alignment": "type II, with electrons in MoSi₂N₄ and holes in MoSTe, 1.11 eV apart", "barriers_from_first_into_second_eV": {"electron": -0.382, "hole": 1.288}, "stack": {"principal_strains": [[-0.0022, -0.0022], [0.0023, 0.0023]], "spacing_A": 3.604, "rigid_binding_meV_per_A2": 19.17, "rise_of_second_sheet_by_the_dipole_eV": -0.132, "before_relaxing": {"symbols": ["S", "Mo", "Te", "S", "Mo", "Te", "S", "Mo", "Te", "N", "Si", "N", "Mo", "N", "Si", "N", "N", "Si", "N", "Mo", "N", "Si", "N", "N", "Si", "N", "Mo", "N", "Si", "N", "N", "Si", "N", "Mo", "N", "Si", "N"], "cell": [[5.795528, 0.0, 0.0], [-2.897763, 5.019074, 0.0], [0.0, 0.0, 27.601125]], "positions": [[1.931843, 3.346049, 7.0], [0.0, 3.346049, 8.468787], [1.931843, 3.346049, 10.358721], [1.931842, 0.0, 7.0], [0.0, 0.0, 8.468787], [1.931842, 0.0, 10.358721], [-0.965921, 1.673025, 7.0], [2.897764, 1.673025, 8.468787], [-0.965921, 1.673025, 10.358721], [4.656645, 1.006512, 20.601125], [0.31, 1.843024, 20.105214], [0.31, 1.843024, 18.369808], [-1.138882, 2.679537, 17.122423], [0.31, 1.843024, 15.875037], [0.31, 1.843024, 14.139631], [4.656645, 1.006512, 13.643721], [1.758881, 1.006512, 20.601125], [3.207764, 1.843024, 20.105214], [3.207764, 1.843024, 18.369808], [1.758882, 2.679537, 17.122423], [3.207764, 1.843024, 15.875037], [3.207764, 1.843024, 14.139631], [1.758881, 1.006512, 13.643721], [3.207764, 3.516049, 20.601125], [-1.138881, 4.352561, 20.105214], [-1.138881, 4.352561, 18.369808], [0.31, 0.17, 17.122423], [-1.138881, 4.352561, 15.875037], [-1.138881, 4.352561, 14.139631], [3.207764, 3.516049, 13.643721], [0.31, 3.516049, 20.601125], [1.758883, 4.352561, 20.105214], [1.758883, 4.352561, 18.369808], [3.207764, 0.17, 17.122423], [1.758883, 4.352561, 15.875037], [1.758883, 4.352561, 14.139631], [0.31, 3.516049, 13.643721]]}, "relaxed": {"symbols": ["S", "Mo", "Te", "S", "Mo", "Te", "S", "Mo", "Te", "N", "Si", "N", "Mo", "N", "Si", "N", "N", "Si", "N", "Mo", "N", "Si", "N", "N", "Si", "N", "Mo", "N", "Si", "N", "N", "Si", "N", "Mo", "N", "Si", "N"], "cell": [[5.795528, 0.0, 0.0], [-2.897763, 5.019074, 0.0], [0.0, 0.0, 27.918879]], "positions": [[1.931767, 3.345987, 7.0], [-0.000179, 3.346073, 8.469415], [1.930474, 3.346042, 10.362775], [1.931608, 3.7e-05, 7.000015], [-0.000156, -0.000189, 8.470211], [1.932063, -0.001719, 10.362378], [-0.966174, 1.672921, 7.0], [2.897508, 1.673051, 8.470229], [-0.965355, 1.674634, 10.361835], [4.656814, 1.00653, 20.918734], [0.310206, 1.843122, 20.427531], [0.309978, 1.843003, 18.689993], [-1.138934, 2.679522, 17.442695], [0.309983, 1.84305, 16.195874], [0.30987, 1.843078, 14.460956], [4.656398, 1.005164, 13.967752], [1.759051, 1.006528, 20.918721], [3.207973, 1.843118, 20.427538], [3.207762, 1.843009, 18.690036], [1.758852, 2.679502, 17.442733], [3.207866, 1.843044, 16.195978], [3.207734, 1.843122, 14.46134], [1.758905, 1.008042, 13.966499], [3.207929, 3.516067, 20.918762], [-1.13867, 4.352651, 20.427536], [-1.138893, 4.352558, 18.690008], [0.309953, 0.169991, 17.442637], [-1.138738, 4.352645, 16.195691], [-1.138948, 4.352706, 14.46034], [3.208839, 3.516122, 13.965743], [0.310178, 3.516071, 20.918879], [1.759086, 4.352648, 20.427532], [1.758879, 4.352549, 18.689989], [3.207743, 0.170004, 17.442673], [1.758928, 4.352243, 16.195812], [1.758821, 4.352435, 14.460724], [0.309581, 3.515861, 13.964542]]}}, "notes_on_the_results": {"warnings": ["One barrier is too near zero for this method to settle the type of alignment."]}, "run_times": ["r²SCAN+rVV10 relaxation of a free sheet in VASP, on 10×10 k-points (3 atoms): 472 s on 16 vCPUs (Intel Xeon).", "r²SCAN and HSE06 bands of a free sheet in VASP, on 18×18 k-points, 2 runs (3 to 7 atoms): 262 to 652 s each on 16 vCPUs (AMD EPYC, Intel Xeon).", "r²SCAN bands of a free sheet with spin–orbit coupling in VASP, on 36×36 k-points, 2 runs (3 to 7 atoms): 470 to 865 s each on 16 vCPUs (AMD EPYC, Intel Xeon).", "r²SCAN+rVV10 relaxation of a free sheet in VASP, on 11×11 k-points (7 atoms): 274 s on 16 vCPUs (AMD EPYC).", "r²SCAN+rVV10 search for the stack's spacing in VASP, on 4×4 k-points (37 atoms): 1,471 s on 16 vCPUs (Intel Xeon).", "r²SCAN+rVV10 relaxation of the stack in VASP, on 4×4 k-points (37 atoms): 835 s on 16 vCPUs (Intel Xeon).", "r²SCAN+rVV10 energy and dipole of the stack in VASP, on 4×4 k-points (37 atoms): 479 s on 16 vCPUs (AMD EPYC).", "r²SCAN+rVV10 energy and dipole of the stack's lower sheet in VASP, on 4×4 k-points (9 atoms): 232 s on 16 vCPUs (AMD EPYC).", "r²SCAN+rVV10 energy and dipole of the stack's upper sheet in VASP, on 4×4 k-points (28 atoms): 224 s on 16 vCPUs (AMD EPYC)."]}